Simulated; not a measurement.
{"subject": "Diffusion of one N adatom on Rh(100)", "series": ["Adatoms on Rh(100), in which the adatom changes", "N adatoms on metals' fcc (100) faces, in which the substrate's metal changes"], "substrate": "The cell has Rh₈₀ and one adatom, in 10.71 × 10.71 Å at 90°, and is 23.1 Å high. It was cut from the fcc crystal (a = 3.788 Å in r²SCAN+rVV10), with close-packed rows along x, and its lowest 32 atoms are held. The clean slab was relaxed in each semilocal method, also from one random shake, which found nothing lower by over 0.02 eV. No other reconstruction was tried, whatever the real face does.", "method": {"r²SCAN+rVV10": "Plane-wave PAW in the DFT code, with a cutoff of 510 eV (the middle of a smooth one), 3 × 3 k-points centred on Γ, Gaussian smearing of 0.15 eV extrapolated to zero, and a dipole correction. Sites and saddles were run without spin, unless a test of each found a lower magnetic state. Each site and saddle is converged to 0.03 eV/Å on DFT's own forces, and each saddle's DFT curvature along its path is negative or nearly zero, unless a doubt says otherwise. Forces had an SCF tolerance of 1e-6 eV an atom, which is looser than the default. Each energy had the default, and the program's search for lower electronic states.", "PBEsol": "Converged in the same way at its own lattice constant (-0.2%), with a cutoff of 510 eV. Its points began at r²SCAN+rVV10's, and it had no search of its own for other sites or paths.", "RPBE": "Converged in the same way at its own lattice constant (+1.7%), with a cutoff of 510 eV. Its points began at r²SCAN+rVV10's, and it had no search of its own for other sites or paths.", "search": "The learned potential PET-MAD-S v1.6.0, corrected to this case's 12 r²SCAN+rVV10 points, proposed the structures. From 5 unlike places it found 2 sites and traced 1 path between sites. Exchange with the surface's atoms isn't covered. Every energy here is DFT's, but which sites a saddle joins, and the stability of each point in other directions, rest on that corrected potential.", "left_out": "The energies have no zero-point or thermal part, and no spin–orbit coupling. The cell is neutral, and the surface has no defects but those named."}, "known_errors": ["Against 87 measured barriers on flat faces, mostly of metals, r²SCAN+rVV10's median error is 26% (0.08 eV), more often too high than too low, which misses our mark of 20%. Between cases that share an adatom or a substrate and differ by over 0.1 eV, it has the right order in 169 of 186 pairs, with a mean error of 47% of the mean difference. The measurements have errors too, and those of different laboratories sometimes differ severalfold. On the 67 that all three have, the median errors are 25% in r²SCAN+rVV10, 26% in PBEsol and 19% in RPBE.", "Against 26 measured adsorption energies of metal atoms, nearly all on metals, r²SCAN+rVV10's median error is 26% (0.53 eV; always guessing the measured median gives 15%), and it binds too strongly in 21. That misses our mark of 10%.", "A harder search from other starts, begun on another potential, was made for 24 random cases of this sort. It changed none of 31 barriers by over 0.03 eV, and 2 more had a value in only one of the searches. Rearranged structures are only met by chance, and it met one over 0.1 eV below the usual search's lowest in 1 of those cases. In one its lowest site was 1.6 eV (20%) higher.", "In 15 random cases on flat metals, two more layers with a finer k-mesh and more vacuum changed barriers by a mean of 0.01 eV (2% of their mean size) and at most 0.03 eV, and adsorption energies by a mean of 0.04 eV (1% or less of their mean size) and at most 0.14 eV. In 1 case the larger cell gave no barrier. In one more the two cells' lowest sites were unlike structures, 2.8 eV apart.", "In 11 random cases on flat metals, a wider cell changed barriers by a mean of 0.01 eV (3% of their mean size) and at most 0.07 eV, and adsorption energies by a mean of 0.04 eV (1% of their mean size) and at most 0.11 eV. In one more the two cells' lowest sites were unlike structures, 1.1 eV apart."], "meanings": "An adsorption energy is from the clean slab and the free atom, and is negative where the atom binds. A barrier for hopping is the highest saddle on the lowest route that was found from the adatom's lowest site to a copy of it, less that site's energy. A structure counts as rearranged, and not as a site, if an atom of the slab has left its place, or if the adatom lies over 2 Å below where it would touch the slab from above (by covalent radii).", "doubts": ["Some of these results are doubtful; see the notes after them."], "energies_eV": {"barrier for hopping, in the easiest direction": {"r²SCAN+rVV10": 0.608, "PBEsol": 0.696, "RPBE": 0.424}, "adsorption energy": {"r²SCAN+rVV10": -5.491, "PBEsol": -6.252, "RPBE": -5.175}}, "agreement_between_methods": ["The barrier for hopping spans 0.272 eV among these 3 methods, or 47% of their mean size.", "The adsorption energy spans 1.077 eV among these 3 methods, or 19% of their mean size.", "They agree on the sign of each energy that more than one of them gives."], "rates_per_second": {"about": "At 25, 100, 250 and 400 °C, for crossing one copy of that saddle from the site that its barrier counts from, by transition-state theory with no tunnelling or recrossing. Every method takes r²SCAN+rVV10's prefactors, which treat the adatom alone, on a held slab, as a quantum harmonic oscillator. The prefactors haven't been checked against measurements, and an error of 0.1 eV in a barrier changes a rate 49-fold at 25 °C and 5.6-fold at 400 °C.", "hopping, in the easiest direction": {"prefactor": "2.5e12, 2.8e12, 3.1e12, 3.2e12 (from vibrations of 10.0, 10.1 and 11.0 THz at the site, and 17.8 and 18.0 THz across the saddle)", "r²SCAN+rVV10": "1.3e2, 1.7e4, 4.3e6, 9.1e7", "PBEsol": "4.4e0, 1.1e3, 6.1e5, 2.0e7", "RPBE": "1.7e5, 5.3e6, 2.6e8, 2.2e9", "fastest_over_slowest": "4.0e4, 4.7e3, 4.2e2, 1.1e2"}}, "routes_in_r²SCAN+rVV10": {"barrier for hopping, in the easiest direction": "Routes of this height span the whole plane. On the corrected potential one of them has 1 move, of 2.7 Å, and advances by (0.0, 2.7) Å."}, "sites_and_saddles_in_r²SCAN+rVV10": {"lowest site": {"place": "a fourfold hollow", "nearest_neighbours_A": "4 Rh at 2.01", "height_over_the_clean_slab's_outermost_atom_A": 0.77, "most_displaced_atom_of_the_slab": "Rh, by 0.08 Å", "adatom's_Bader_charge_e": -0.83, "adatom's_Hirshfeld_moment_muB": 0.0, "change_in_the_work_function_eV": 0.05, "atoms_around_the_adatom_A": "N 0.00 0.00 0.00; Rh -1.33 1.33 -0.69; Rh 1.33 -1.33 -0.69; Rh 1.33 1.33 -0.69; Rh -1.33 -1.33 -0.69; Rh 0.00 0.00 -2.65; Rh -2.70 0.00 -2.59; Rh 0.00 2.70 -2.59; Rh 2.70 0.00 -2.59; Rh 0.00 -2.70 -2.59"}, "saddle of the hop": {"energy_over_the_lowest_site_eV": 0.608, "place": "0.2 Å from a bridge", "nearest_neighbours_A": "2 Rh at 1.79", "height_over_the_clean_slab's_outermost_atom_A": 1.24, "most_displaced_atom_of_the_slab": "Rh, by 0.18 Å", "adatom's_Bader_charge_e": -0.63, "adatom's_Hirshfeld_moment_muB": 0.0, "change_in_the_work_function_eV": 0.1, "adatom's_rough_share_of_the_motion_along_the_path": 0.98, "atoms_around_the_adatom_A": "N 0.00 0.00 0.00; Rh -1.41 0.22 -1.08; Rh 1.41 0.22 -1.08; Rh 1.34 -2.51 -1.24; Rh -1.34 -2.51 -1.24; Rh 0.00 -1.13 -3.04; Rh 0.00 1.57 -3.05; Rh 1.35 2.93 -1.25; Rh -1.35 2.93 -1.25"}}, "clean_surface": {"work_function_eV": {"r²SCAN+rVV10": 5.21, "PBEsol": 5.24, "RPBE": 4.9}, "top_layer's_d_band_centre_from_the_Fermi_level_eV": {"r²SCAN+rVV10": {"Rh": -1.83}}}, "free_atom": {"moment_muB": {"r²SCAN+rVV10": 3.0, "PBEsol": 3.0, "RPBE": 3.0}}, "notes_on_the_results": {"doubts": ["For the lowest site, saddle of the hop and clean slab, the program warned in r²SCAN+rVV10 that it couldn't rule out a lower magnetic state."]}, "run_times": ["r²SCAN+rVV10 relaxation of a bulk metal in the DFT code (1 atoms): 9 s on 8 vCPUs (AMD EPYC).", "r²SCAN+rVV10 relaxation of a clean slab (80 atoms): 1,579 s on 16 vCPUs (AMD EPYC).", "search for sites and paths on the learned potential PET-MAD-S v1.6.0 (81 atoms): 114 s on 8 vCPUs (AMD EPYC).", "r²SCAN+rVV10 single points that steer the search in the DFT code (81 atoms): 15 s on one H100.", "search for sites and paths on the learned potential PET-MAD-S v1.6.0, corrected to the DFT points so far, 2 runs (81 atoms): 153 to 219 s each on 8 vCPUs (AMD EPYC, Intel Xeon).", "r²SCAN+rVV10 points that settle a minimum, and its search for lower states, in the DFT code (81 atoms): 174 s on one H100.", "r²SCAN+rVV10 points that settle a saddle, and its search for lower states, in the DFT code (81 atoms): 170 s on one H100.", "r²SCAN+rVV10 single point of a clean slab, with the search for lower states, in the DFT code (80 atoms): 3,052 s on 16 vCPUs (Intel Xeon).", "r²SCAN+rVV10 states of a free atom in the DFT code (1 atoms): 41 s on 8 vCPUs (AMD EPYC).", "r²SCAN+rVV10 single points for the adatom's vibrations in the DFT code, 2 runs (81 atoms): 25 to 33 s each on one H100.", "PBEsol relaxation of a bulk metal in the DFT code (1 atoms): 8 s on 8 vCPUs (AMD EPYC).", "PBEsol relaxation of a clean slab, 2 runs (80 atoms): 23 to 301 s each on 16 vCPUs (AMD EPYC).", "PBEsol single point of a clean slab, with the search for lower states, in the DFT code (80 atoms): 346 s on 16 vCPUs (AMD EPYC).", "PBEsol states of a free atom in the DFT code (1 atoms): 15 s on 8 vCPUs (AMD EPYC).", "PBEsol points that settle a minimum, and its search for lower states, in the DFT code (81 atoms): 40 s on one H100.", "PBEsol points that settle a saddle, and its search for lower states, in the DFT code (81 atoms): 39 s on one H100.", "RPBE relaxation of a bulk metal in the DFT code (1 atoms): 8 s on 8 vCPUs (AMD EPYC).", "RPBE relaxation of a clean slab, 2 runs (80 atoms): 21 to 274 s each on 16 vCPUs (AMD EPYC).", "RPBE single point of a clean slab, with the search for lower states, in the DFT code (80 atoms): 524 s on 16 vCPUs (AMD EPYC).", "RPBE states of a free atom in the DFT code (1 atoms): 16 s on 8 vCPUs (AMD EPYC).", "RPBE points that settle a minimum, and its search for lower states, in the DFT code (81 atoms): 32 s on one H100.", "RPBE points that settle a saddle, and its search for lower states, in the DFT code (81 atoms): 45 s on one H100."]}